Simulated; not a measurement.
{"formula": "Ca5PdGa2", "space_group": "I4/mcm", "property": "electric field gradients and quadrupole couplings", "method": {"name": "r²SCAN", "program": "our DFT code", "known_error": "In our tests on 74 crystals, 83 quadrupole couplings of various elements lay typically 10% from the measured ones, and within 25% four times in five, though small ones can be far off."}, "notes": ["The gradients are for atoms at rest. Vzz is the tensor's principal value of largest size. A coupling is the size of eQVzz/h, for the isotope's tabulated quadrupole moment Q (Stone, IAEA, INDC(NDS)-0833, 2021). A site's number counts its element's sites in the structure's order.", "The gradient at Pd is what is left of large parts that cancel. In our repeats of gradients over 0.3 × 10²¹ V/m² that passed our other checks, our DFT code's and VASP's sizes differed by over a quarter at 3 of 36 sites of Pd and 12 of 55 of Pt."], "caution": "Some of these results are doubtful; see the notes after them.", "values": {"sites": {"Ca1": {"Vzz_1e21_V_per_m2": 2.36, "asymmetry": 0.0, "isotope": "43Ca", "quadrupole_coupling_size_MHz": 2.33, "highest_NQR_line_MHz": 0.498}, "Ca2": {"Vzz_1e21_V_per_m2": 0.8, "asymmetry": 0.7, "isotope": "43Ca", "quadrupole_coupling_size_MHz": 0.788, "highest_NQR_line_MHz": 0.16}, "Pd": {"Vzz_1e21_V_per_m2": -2.65, "asymmetry": 0.0, "isotope": "105Pd", "quadrupole_coupling_size_MHz": 42.2, "highest_NQR_line_MHz": 12.7}, "Ga": {"Vzz_1e21_V_per_m2": -6.02, "asymmetry": 0.02, "Vzz_axis": "at right angles to c (towards a neighbouring Ga)", "isotope": "69Ga", "quadrupole_coupling_size_MHz": 24.9, "highest_NQR_line_MHz": 12.5}}}, "structure": {"cell": {"a": 7.814, "c": 14.674}, "sites": [["Ca", "4c", 0, 0, 0], ["Ca", "16l", 0.1749, 0.6749, 0.1457], ["Pd", "4a", 0, 0, 0.25], ["Ga", "8h", 0.3862, 0.8862, 0]], "relaxed_in": "r²SCAN", "starting_structure": "a calculated one from the Alexandria database"}, "ground_state": {"method": "r²SCAN", "program": "our DFT code", "energy_above_hull_meV_per_atom": 61, "magnetic_order": "none"}, "notes_on_the_results": {"notes": ["Among the atoms of Ga, Vzz lies along 2 different directions.", "By Löwdin's projections, Ga's p orbital along the axis of Vzz holds 0.91 electrons, and the two across it 0.93 each on average. These counts move charge from anions to cations, so they compare only between sites with like neighbours, and to about 0.03 electron. In our tests an imbalance of under 0.2 electron followed the gradient poorly.", "At Ca1, Ca2 and Pd, a coarser mesh of k-points may change the gradient by up to a quarter, or by 0.04 × 10²¹ V/m² where it is small."]}, "run_times": {"this_property": ["Our DFT code, r²SCAN single point with electric field gradients (16 atoms, 432 k-points): 22 s on 16 vCPUs (Intel Xeon).", "Our DFT code, r²SCAN single point with electric field gradients (16 atoms, 200 k-points): 35 s on 4 vCPUs (Intel Xeon).", "Our DFT code, r²SCAN single point (16 atoms, 200 k-points): 74 s on 4 vCPUs (Intel Xeon).", "Together these used 13 vCPU-minutes."]}}